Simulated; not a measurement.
{"material": "amorphous Zn₇₁In₂₉ oxide", "family": "amorphous oxide semiconductors", "design": {"base": "Zn", "second": "In", "second_percent": 29, "third": null, "third_percent": 0, "fourth": null, "fourth_percent": 0}, "nominal_atomic_percent": {"In": 13.52, "O": 53.38, "Zn": 33.1}, "method": "One cell of this glass, which learned potentials quenched from the melt and DFT then relaxed. One cell's values scatter about the glass's. Springs kept the hot anions from pairing. So fast a quench leaves more disorder than a real glass has, and the composition may really crystallise or unmix. VASP then calculated the cells in r²SCAN+rVV10 at one k-point, without spin. A learned potential proposes how the ions follow a strain or a field, and directions in which it slides are pinned. That can leave one cell's modulus a fifth too high. The moduli are Voigt's averages, an upper bound. Neighbours are counted within 1.32 times the cation's usual distance to its three nearest anions, and their means are over the cations. The mean bond length averages each kind of bond's median. The formation energy is from the elements' crystals and molecules, with no correction. The electrons' responses are plain r²SCAN's. The spectrum is of independent electrons on a finer mesh, with the empty bands raised by HSE06's shift. Tauc's line is fitted where α is 30,000 to 200,000 per cm, and no gap is given where it ends well below the cells' lowest transitions. The index is at 633 nm, from ε∞ in a finite field, with that spectrum's dispersion.", "check_against_measurements": {"summary": "Against measurements on dense films and bulk glasses of oxides and oxynitrides, this method's mean error, and its root-mean-square error in a change, were: density 1% low and 5% (45 cases); Young's modulus 18% low and 21% (29 cases); index 1% high and 3% (34 cases); dielectric constant κ 3% low and 37% (76 cases); Tauc gap 13% low and 23% (31 cases, and 1 with no value). Over amorphous materials of all sorts, they were 1% high and 2% for 50 bond lengths, and 1% high and 13% for 53 coordination numbers. No formation energy or thermal conductivity was compared.", "properties": {"density": {"bar": "met", "least_change_taken_as_resolved": "12%"}, "Young's modulus": {"bar": "missed, with an error in a change of 21% (23% among films), against a bar of 11% and 64% for predicting no change", "least_change_taken_as_resolved": "26%"}, "refractive index": {"bar": "missed, with an error in a change of 4.1% among films, against a bar of 3.5% and 19% for predicting no change", "least_change_taken_as_resolved": "7%"}, "dielectric constant κ": {"bar": "missed, with an error in a change of 37% (45% among films), against a bar of 15% and 90% for predicting no change", "least_change_taken_as_resolved": "57%"}, "mean bond length": {"bar": "missed, with an error in a change of 2.7% among films, against a bar of 2% and 22% for predicting no change", "least_change_taken_as_resolved": "4%"}, "mean coordination number": {"bar": "missed, with an error in a change of 13% (15% among films), against a bar of 10% and 69% for predicting no change", "least_change_taken_as_resolved": "17%"}}}, "atoms_in_the_cell": {"In": 14, "O": 55, "Zn": 34}, "density_g_per_cm3": 6.137, "youngs_modulus_gpa": 97.29, "mean_coordination": 4.521, "mean_bond_length_angstrom": 2.046, "formation_energy_ev_per_atom": -1.622, "static_dielectric_constant": 12.945, "bulk_modulus_gpa": 112.492, "shear_modulus_gpa": 35.878, "hse06_gap_between_levels_at_gamma_ev": 2.155, "failures": [], "structure_from_the_learned_potential": {"cubic_cell_side_angstrom": 10.863, "positions_angstrom": {"In": [[0.231, 1.419, 9.476], [4.58, 4.22, 10.459], [0.498, 9.041, 8.211], [7.225, 1.78, 9.851], [5.685, 9.718, 9.488], [5.81, 0.567, 6.676], [5.927, 5.918, 3.567], [7.453, 8.994, 5.024], [1.33, 1.323, 6.467], [3.49, 9.484, 6.413], [9.276, 2.224, 1.445], [10.266, 7.624, 4.778], [2.473, 6.725, 10.588], [5.01, 6.719, 8.418]], "O": [[4.225, 7.147, 4.04], [1.056, 8.285, 3.684], [0.363, 2.575, 0.345], [0.535, 3.207, 5.751], [7.949, 0.348, 5.63], [6.501, 8.196, 8.385], [3.074, 0.721, 0.075], [9.355, 9.416, 8.726], [0.821, 5.67, 0.56], [4.696, 4.201, 3.889], [10.233, 1.321, 7.58], [3.258, 5.293, 9.193], [7.429, 2.991, 0.706], [7.928, 3.258, 8.43], [3.879, 5.778, 1.128], [8.681, 6.108, 7.818], [2.055, 8.178, 1.18], [1.876, 5.341, 3.393], [7.275, 4.295, 3.052], [9.106, 5.284, 10.772], [3.267, 10.03, 4.258], [1.995, 2.124, 8.415], [5.529, 9.626, 5.673], [5.698, 5.335, 6.919], [5.996, 2.478, 5.962], [9.146, 8.675, 6.257], [9.628, 6.336, 3.168], [3.577, 7.559, 7.107], [9.549, 8.408, 0.836], [0.891, 10.715, 1.897], [7.05, 0.28, 8.367], [0.411, 6.377, 6.049], [5.157, 2.605, 9.143], [0.627, 7.223, 9.185], [4.395, 8.036, 10.167], [1.519, 10.034, 6.786], [9.148, 0.95, 10.58], [4.326, 10.634, 8.103], [2.349, 2.344, 3.024], [10.222, 3.535, 2.803], [9.203, 9.123, 3.569], [8.531, 3.877, 5.643], [7.27, 6.861, 4.865], [6.559, 9.16, 3.004], [5.302, 1.128, 2.929], [6.199, 0.138, 0.265], [0.754, 10.279, 9.901], [6.833, 6.65, 1.741], [2.991, 4.575, 6.322], [6.121, 5.563, 9.966], [0.159, 4.205, 8.45], [3.41, 1.46, 5.845], [8.268, 1.236, 3.032], [0.317, 0.685, 4.624], [4.434, 3.081, 1.257]], "Zn": [[4.663, 1.149, 1.031], [8.244, 7.878, 2.32], [7.908, 5.033, 9.254], [2.128, 4.103, 8.026], [7.571, 5.571, 6.282], [10.65, 6.002, 7.786], [5.898, 2.992, 2.68], [0.599, 2.528, 3.91], [10.826, 4.298, 10.37], [4.817, 9.044, 3.765], [3.903, 6.199, 5.789], [2.54, 7.172, 2.941], [1.364, 4.915, 5.256], [2.123, 9.927, 0.415], [7.672, 4.922, 1.172], [3.244, 4.192, 2.529], [6.853, 0.051, 2.291], [6.136, 3.558, 7.623], [0.185, 8.818, 2.003], [8.807, 10.84, 7.409], [8.303, 7.997, 7.919], [1.732, 1.587, 1.371], [5.4, 6.959, 0.552], [9.596, 9.956, 10.579], [3.604, 1.314, 9.074], [3.631, 1.104, 3.935], [0.243, 5.309, 2.348], [7.68, 2.246, 4.895], [9.418, 0.104, 4.19], [9.731, 3.242, 7.111], [10.226, 6.899, 10.726], [1.423, 10.221, 3.77], [4.186, 3.26, 5.534], [8.986, 4.667, 3.943]]}}, "structure_relaxed_by_dft": {"cubic_cell_side_angstrom": 10.842, "positions_angstrom": {"In": [[0.231, 1.42, 9.455], [4.587, 4.203, 10.44], [0.499, 9.026, 8.198], [7.206, 1.764, 9.825], [5.674, 9.693, 9.471], [5.793, 0.572, 6.665], [5.922, 5.901, 3.57], [7.43, 8.996, 5.002], [1.321, 1.328, 6.456], [3.477, 9.464, 6.387], [9.253, 2.235, 1.437], [10.235, 7.62, 4.779], [2.472, 6.714, 10.576], [4.983, 6.701, 8.396]], "O": [[4.228, 7.136, 4.024], [1.05, 8.275, 3.703], [0.361, 2.572, 0.35], [0.517, 3.2, 5.74], [7.922, 0.347, 5.602], [6.474, 8.171, 8.366], [3.065, 0.71, 0.079], [9.34, 9.378, 8.73], [0.83, 5.667, 0.56], [4.685, 4.202, 3.875], [10.208, 1.298, 7.561], [3.257, 5.274, 9.182], [7.392, 2.989, 0.7], [7.925, 3.242, 8.419], [3.876, 5.756, 1.13], [8.677, 6.092, 7.825], [2.043, 8.162, 1.192], [1.868, 5.335, 3.395], [7.271, 4.278, 3.061], [9.097, 5.27, 10.761], [3.265, 10.016, 4.227], [1.993, 2.113, 8.4], [5.516, 9.605, 5.661], [5.687, 5.336, 6.89], [5.983, 2.477, 5.941], [9.119, 8.679, 6.251], [9.607, 6.331, 3.168], [3.557, 7.541, 7.086], [9.514, 8.384, 0.834], [0.863, 10.7, 1.892], [7.034, 0.263, 8.345], [0.387, 6.361, 6.041], [5.164, 2.593, 9.115], [0.655, 7.211, 9.171], [4.369, 8.024, 10.15], [1.519, 10.025, 6.775], [9.124, 0.96, 10.562], [4.313, 10.597, 8.085], [2.352, 2.35, 3.024], [10.198, 3.539, 2.791], [9.194, 9.115, 3.556], [8.499, 3.879, 5.641], [7.268, 6.864, 4.853], [6.552, 9.134, 2.978], [5.315, 1.129, 2.932], [6.195, 0.133, 0.261], [0.748, 10.264, 9.883], [6.815, 6.624, 1.742], [2.98, 4.564, 6.308], [6.104, 5.558, 9.93], [0.157, 4.17, 8.438], [3.403, 1.447, 5.843], [8.261, 1.248, 3.019], [0.322, 0.693, 4.62], [4.41, 3.055, 1.243]], "Zn": [[4.652, 1.12, 1.04], [8.225, 7.851, 2.319], [7.892, 5.017, 9.252], [2.137, 4.094, 8.016], [7.57, 5.587, 6.283], [10.646, 5.976, 7.789], [5.892, 2.991, 2.642], [0.596, 2.531, 3.892], [10.824, 4.293, 10.354], [4.81, 9.027, 3.738], [3.897, 6.18, 5.764], [2.533, 7.169, 2.955], [1.351, 4.901, 5.244], [2.111, 9.905, 0.423], [7.68, 4.911, 1.191], [3.234, 4.198, 2.512], [6.862, 0.047, 2.27], [6.138, 3.557, 7.591], [0.169, 8.791, 2.009], [8.79, 10.785, 7.379], [8.283, 7.976, 7.918], [1.734, 1.591, 1.371], [5.396, 6.955, 0.551], [9.574, 9.945, 10.574], [3.601, 1.304, 9.052], [3.639, 1.112, 3.927], [0.243, 5.31, 2.34], [7.655, 2.251, 4.857], [9.411, 0.117, 4.175], [9.689, 3.227, 7.104], [10.204, 6.892, 10.689], [1.421, 10.208, 3.762], [4.176, 3.257, 5.519], [8.984, 4.662, 3.957]]}}, "run_times": ["melt and quench on the learned potential PET-MAD-S 1.6, 6 runs (103 atoms): 2,245 to 2,975 s each on 16 vCPUs (AMD EPYC, Intel Xeon).", "r²SCAN+rVV10 relaxation in VASP, 6 runs (103 atoms): 761 to 2,660 s each on 16 vCPUs (AMD EPYC, Intel Xeon).", "r²SCAN response to a field in VASP, 4 runs (103 atoms): 1,825 to 3,846 s each on 16 vCPUs (AMD EPYC, Intel Xeon).", "r²SCAN+rVV10 force constants in VASP, 4 runs (103 atoms): 1,741 to 3,863 s each on 16 vCPUs (AMD EPYC, Intel Xeon).", "r²SCAN+rVV10 elastic constants in VASP, 6 runs (103 atoms): 1,940 to 18,004 s each on 16 vCPUs (AMD EPYC).", "HSE06 levels in VASP, 4 runs (103 atoms): 259 to 407 s each on 16 vCPUs (AMD EPYC, Intel Xeon).", "r²SCAN optical spectrum in VASP, 4 runs (103 atoms): 1,417 to 1,812 s each on 16 vCPUs (AMD EPYC, Intel Xeon).", "r²SCAN response to a field in VASP (again, by damped steps, as the Born charges had missed their sum rule), 2 runs (103 atoms): 3,273 to 3,525 s each on 16 vCPUs (AMD EPYC, Intel Xeon)."]}